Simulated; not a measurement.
{"formula": "Ba2MnTeO6", "space_group": "Fm-3m", "property": "effective masses", "method": {"name": "r²SCAN+U without spin–orbit coupling or phonons, as the bare bands' conductivity masses, averaged over each edge's carriers at 300 K", "program": "The DFT code and BoltzTraP2 26.3.1", "known_error": "We have no test on magnets, whose masses depend strongly on the functional and the U."}, "notes": ["The distance to the next band is the least at one k-point, among the states within 0.1 eV of the edge.", "The masses are averaged over magnetic domains.", "The moments are held in their order, which a real crystal may have lost at 300 K. Another order, even of nearly the same energy, can halve or double a heavy mass.", "These masses can depend strongly on the U, and with the same U two codes differed by a quarter in one of our tests. Real carriers in such a crystal may hop as small polarons, which are left out.", "The remaining notes are on the crystal's structure and ground state.", "In our tests on oxides of divalent Mn or Ni, the gap in r²SCAN with a U was mostly too narrow, by up to 1.8 eV.", "r²SCAN+U can choose the wrong magnetic order, or give one to a crystal that really has none."], "values": {"electron_mass_mₑ": 0.36, "electron_density_of_states_mass_mₑ": 0.36, "effective_density_of_conduction_states_at_300_K_per_cm3": 5.3e+18, "distance_to_the_next_conduction_band_of_its_spin_eV": 1.84, "hole_mass_mₑ": 0.85, "hole_density_of_states_mass_mₑ": 2.0, "effective_density_of_valence_states_at_300_K_per_cm3": 7.1e+19, "distance_to_the_next_valence_band_of_its_spin_eV": 0.85}, "structure": {"cell": {"a": 8.232}, "sites": [["Ba", "8c", 0.25, 0.25, 0.25], ["Mn", "4a", 0, 0, 0], ["Te", "4b", 0.5, 0.5, 0.5], ["O", "24e", 0.264, 0, 0]], "relaxed_in": "r²SCAN+U (U = 1.7 eV on Mn)", "starting_structure": "a measured one from the Crystallography Open Database"}, "ground_state": {"method": "r²SCAN+U", "program": "dft", "energy_above_hull_meV_per_atom": 0, "magnetic_order": "antiferromagnetic"}, "notes_on_the_results": {"notes": ["The magnetic cell is twice as large as the crystal's primitive cell. That folds the bands, so the next band can be the same one, brought from another wavevector."]}, "run_times": {"this_property": ["r²SCAN+U single point with band energies, 6 runs (20 atoms, 150 k-points, spin-polarised): from 28 s (bands at 30 k-points) to 2.0 min (bands at 320 k-points) on 16 vCPUs, summing to 6.5 min.", "BoltzTraP2, band interpolation and Boltzmann transport (20 atoms, 4 bands, 232 irreducible k-points): 4 s on 4 vCPUs (Intel Xeon).", "Together these used 1.7 vCPU-hours."]}}